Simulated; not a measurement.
{"formula": "Zr2Rh5ZnB2", "space_group": "P4/mbm", "property": "Bader charges", "method": {"name": "r²SCAN, with Bader's analysis of the density", "program": "our DFT code", "known_error": "In our tests on over 100 crystals, our DFT code's and VASP's mean charges of an element differed by 0.01 e in the median, and by about 0.3 e at most, in perchlorates, where our DFT code's match a calculation with all the electrons."}, "notes": ["Sites are numbered by element in the order of the structure's list, and are given only where an element's atoms differ by 0.05 e or more.", "A Bader charge is not an oxidation state: in a salt it's usually smaller, and in an alloy it also counts how the atoms share the space.", "Our own script averages the atoms' charges, and gives any maximum of the density on a bond between two like atoms of a non-metal or metalloid to those atoms.", "Electrons between the atoms, as in an electride, count as an atom's unless the density has a maximum there."], "structure": {"cell": {"a": 9.208, "c": 3.16}, "sites": [["Zr", "4g", 0.1758, 0.6758, 0], ["Rh", "2c", 0, 0.5, 0.5], ["Rh", "8j", 0.0708, 0.2174, 0.5], ["Zn", "2a", 0, 0, 0], ["B", "4g", 0.376, 0.876, 0]], "relaxed_in": "r²SCAN", "starting_structure": "a calculated one from the Alexandria database"}, "values": {"mean_charges_e": {"Zr": 1.77, "Rh": -0.69, "Zn": 0.27, "B": -0.18}, "charges_of_unlike_sites_e": {"Rh1": -0.63, "Rh2": -0.71}, "mean_basin_volumes_Å3": {"Zr": 12.4, "Rh": 16.4, "Zn": 11.9, "B": 7.6}}, "ground_state": {"method": "r²SCAN", "program": "our DFT code", "energy_above_hull_meV_per_atom": 1, "magnetic_order": "none"}, "run_times": {"this_property": ["Our DFT code, r²SCAN single point with Bader charges (20 atoms, 324 k-points): 16 s on 16 vCPUs (AMD EPYC)."]}}